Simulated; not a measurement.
{"formula": "TiAu", "space_group": "P4/mmm", "property": "phonon-limited electrical resistivity", "method": {"name": "An attempt at harmonic phonons and their coupling to the electrons by linear response in r²SCAN, without spin–orbit coupling, and then at the Boltzmann equation, whose result our own script scales to the converged plasma energy", "program": "dft", "known_error": "In our tests it gave 0.35 to 1.6 times the measured resistivities of 37 compounds, and typically 0.85 times."}, "notes": ["Its metals are perfectly ordered here, and a real alloy of them may not be. The resistivity is the ordered model's. Scattering by disorder is left out, and can far outweigh the phonons', so the disordered alloy's may be many times higher.", "Spin fluctuations are left out, and if they are strong here they would add to the resistivity. Spin–orbit coupling is left out, which may matter with Au.", "The remaining notes are on the crystal's structure and ground state.", "r²SCAN can give a metal moments that are too large, or that the real one lacks, and can choose the wrong order."], "caution": "Some of these results are doubtful; see the notes after them.", "values": {"resistivity_300K_microohm_cm": null}, "structure": {"cell": {"a": 2.93, "c": 3.938}, "sites": [["Ti", "1a", 0, 0, 0], ["Au", "1d", 0.5, 0.5, 0.5]], "relaxed_in": "r²SCAN", "starting_structure": "a calculated one from the Materials Project"}, "ground_state": {"method": "r²SCAN", "program": "dft", "energy_above_hull_meV_per_atom": 47, "magnetic_order": "antiferromagnetic"}, "notes_on_the_results": {"notes": ["No value is given. The ground state has moments, which a run in PBEsol didn't keep, and this calculation is of the crystal without them.", "The run's numbers follow all the same. They may be far off.", "The DFT code relaxed the crystal again in r²SCAN, where its volume is 1.3% smaller. Linear response gave its harmonic phonons and their coupling to the electrons, on a mesh that stands for a supercell 20 Å wide. The electrons' smearing of 0.4 eV, with which the phonons were calculated, can hide a weak charge-density wave. For the sums over the Fermi surface, the phonons and their coupling were interpolated onto a much denser mesh.", "By the Boltzmann equation, phonons give a perfect crystal 22.9 μΩ cm at 300 K, as the inverse of its mean conductivity. It is 22.4 in the plane of a and b, and 24.0 along c.", "Carriers, in r²SCAN: a plasma energy of 6.60 eV, 1.32 states per eV per atom at the Fermi level, and a root mean square speed of 0.46 × 10⁶ m/s. The plasma energy is a root mean square over directions. It is 6.93 in the plane of a and b, and 5.91 along c. The density of states is averaged over much less than 0.1 eV, and a mean over that range differs from it.", "Scattering: λ = 0.80, and λ_tr = 0.89 with each collision counted by how much it turns the current. Half of λ_tr comes from phonons under 10.9 meV. The lifetime, by Drude's formula, is 4.90 fs.", "In μΩ cm, the resistivity is 1207 λ_tr over the square of the plasma energy in eV, times 0.97 for how fully 300 K excites the phonons, and times 0.96 for the rest: the current favours the states that scatter least, and the bands change within kT of the Fermi level. With only the temperature and the phonons' excitation changed, as in Ziman's formula, it rises by 0.353% per K at 300 K, and falls to 4.21 μΩ cm at 77 K, where that formula errs high. Half of the resistivity at 77 K comes from phonons under 8.4 meV.", "The mean free path, weighted by the current, is 3.01 nm. A square wire 8 nm wide along a, the best of three directions at right angles, would have 26.6 μΩ cm, if its walls scatter every electron diffusely. Wires in other directions may differ: in our two tests on cubic metals, they gave up to 7% more in NiAl, and about twice as much in ReO₃.", "By Drude's formula, the resistivity is scaled from the plasma energy on the Fermi surface's mesh to the converged one. The mean free path isn't scaled, and its change with the mesh isn't given. With an eighth of the points on the mesh for the Fermi surface, the resistivity comes out within 1%, and the wire's differs by under 1%. The full mesh's density of states is within 3% of the converged one. There were 4 runs, in which the phonons' mesh, the k-points and the Fermi surface's mesh stood for supercells of the following widths. At 12, 35 and 116 Å, some phonons came out imaginary between the calculated wavevectors. At 14, 42 and 112 Å, the same happened. At 17, 34 and 114 Å, the softest phonons depended much on their interpolation, and λ was 0.78. The run at 20, 40 and 119 Å gave this result. Since another run had very soft or imaginary phonons, the crystal may be nearly unstable, and the result is rougher than usual. Plainly interpolated, some phonons would be imaginary, and only their correction on a finer mesh of k-points makes them real, so λ is rougher than usual.", "The remaining notes are on the crystal's structure and ground state.", "The crystal's relaxation began in space group Pm-3m with 2 atoms in the primitive cell, and didn't keep that symmetry.", "The crystal lies 47 meV per atom above another structure of this formula, one from the Materials Project in space group Pmma.", "Against the structure on which the magnetic orders were first compared, the lowest one's relaxation strains the crystal by up to 19.0%."]}, "run_times": {"this_property": ["r²SCAN single point (2 atoms, 256 k-points): 5 s on 4 vCPUs (Intel Xeon).", "r²SCAN relaxation, 2 runs (2 atoms): 16 s (2,592 k-points, 5 steps) and 25 s (6,144 k-points, 6 steps) on 4 vCPUs (Intel Xeon).", "r²SCAN DFPT electron–phonon coupling with its ground state, Boltzmann resistivity and Eliashberg equations, completed despite an imaginary phonon, 2 runs (2 atoms): 4.2 min (1,296 k-points, 48-point q-mesh, 48,000-point fine k- and q-mesh) and 9.9 min (1,728 k-points, 64-point q-mesh, 32,768-point fine k- and q-mesh) on 16 vCPUs (Intel Xeon).", "r²SCAN DFPT electron–phonon coupling with its ground state, Boltzmann resistivity and Eliashberg equations (2 atoms, 864 k-points, 108-point q-mesh, 32,000-point fine k- and q-mesh): 10 min on 16 vCPUs (Intel Xeon).", "r²SCAN DFPT electron–phonon coupling with its ground state, Boltzmann resistivity and Eliashberg equations (2 atoms, 1,960 k-points, 245-point q-mesh, 52,920-point fine k- and q-mesh): 11 min on 60 vCPUs (Intel Xeon).", "Together these used 17 vCPU-hours."]}}